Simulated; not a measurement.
{"formula": "BiSeCl", "space_group": "Pnma", "property": "orbital make-up of the electronic states", "method": {"name": "r²SCAN+rVV10, with Löwdin's projections of the states", "program": "our DFT code", "known_error": "In our tests on 61 crystals, our DFT code and VASP agreed within 0.05 eV on a centre and 1 point on a share nine times in ten, but another choice of orbitals often changes a share by 10 to 60% of itself, and typically moves a centre by 0.1 eV, or by 0.3 for an early metal's d and 0.7 for a metal's p."}, "notes": ["Our DFT code projects the states on free atoms' orbitals, made orthogonal by Löwdin's method, and our own script averages over energy, so counts and shares are approximate.", "A shell's centre is the mean energy of the middle 80% of its filled states, over all its element's atoms, and its marks are the means around their 10% and 90% points. Its count includes its share of the bonds, so a formally empty shell has one too.", "Energies are from the valence-band top, and states are counted down to −17 eV. A shell may have gaps between its marks, so its centre is a mean and needn't be a level. Weight in a distant band can pull a mark far out, and the centre too.", "The shares of the highest filled and the lowest empty state are means over any states that are degenerate with them. Those within 0.3 eV can differ, since a flatter band nearby can outweigh that state.", "The rest of the states lies in shells that aren't named, such as most elements' outer s, or in no orbital, as between the atoms.", "These states are calculated without spin–orbit coupling, which would split Bi 6p and Se 4p.", "The remaining notes are on the crystal's structure and ground state.", "Without spin–orbit coupling, the gap in r²SCAN+rVV10 of a compound of Pb, Bi or Po can be far wider than the real one, as it is in PbTe and Bi₂Te₃.", "With spin–orbit coupling a gap in r²SCAN+rVV10 is usually too narrow, so it needn't be nearer the real one than the gap without."], "structure": {"cell": {"a": 8.21, "b": 4.203, "c": 9.238}, "sites": [["Bi", "4c", 0.1891, 0.25, 0.0913], ["Se", "4c", 0.0291, 0.25, 0.83], ["Cl", "4c", 0.148, 0.25, 0.4324]], "relaxed_in": "r²SCAN+rVV10", "starting_structure": "a calculated one from the Materials Project"}, "values": {"filled_shells": {"Bi 6s": {"electrons_per_atom": 2.0, "centre_eV": -9.55, "lower_mark_eV": -12.8, "upper_mark_eV": -3.8}, "Bi 6p": {"electrons_per_atom": 2.2, "centre_eV": null, "lower_mark_eV": null, "upper_mark_eV": -0.8}, "Se 4p": {"electrons_per_atom": 4.5, "centre_eV": -1.49, "lower_mark_eV": -4.6, "upper_mark_eV": -0.3}, "Cl 3p": {"electrons_per_atom": 5.5, "centre_eV": -2.17, "lower_mark_eV": -3.8, "upper_mark_eV": -0.6}}, "shares_within_0.3_eV_of_the_valence_band_top_percent": {"Se 4p": 65, "Cl 3p": 21, "Bi 6p": 8, "Bi 6s": 5, "the rest": 1}, "shares_within_0.3_eV_of_the_conduction_band_bottom_percent": {"Bi 6p": 69, "Se 4p": 14, "Cl 3p": 5, "Bi 6s": 1, "the rest": 11}, "shares_of_the_highest_filled_state_percent": {"Se 4p": 69, "Cl 3p": 14, "Bi 6s": 8, "Bi 6p": 8, "the rest": 1}, "shares_of_the_lowest_empty_state_percent": {"Bi 6p": 73, "Se 4p": 9, "Cl 3p": 3, "Bi 6s": 1, "the rest": 14}}, "ground_state": {"method": "r²SCAN+rVV10", "program": "our DFT code", "energy_above_hull_meV_per_atom": 0, "magnetic_order": "none"}, "notes_on_the_results": {"notes": ["Part of Bi 6p lies far down, among the s bands, which pull its lower mark down to −11.1 eV, and can pull its centre too, which comes out at −3.31 eV, so neither is given as a value."]}, "run_times": {"this_property": ["Our DFT code, r²SCAN+rVV10 single point with density of states (12 atoms, 54 k-points, 546-point k-mesh for the density of states): 18 s on 16 vCPUs (AMD EPYC)."]}}